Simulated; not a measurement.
{"formula": "K5BrCl4", "space_group": "C2/m", "property": "Bader charges", "method": {"name": "r²SCAN+rVV10, with Bader's analysis of the density", "program": "our DFT code", "known_error": "In our tests on over 100 crystals, our DFT code's and VASP's mean charges of an element differed by 0.01 e in the median, and by about 0.3 e at most, in perchlorates, where our DFT code's match a calculation with all the electrons."}, "notes": ["A Bader charge is not an oxidation state: in a salt it's usually smaller, and in an alloy it also counts how the atoms share the space.", "Our own script averages the atoms' charges, and gives any maximum of the density on a bond between two like atoms of a non-metal or metalloid to those atoms.", "The remaining notes are on the crystal's structure and ground state.", "The gap of a halide in r²SCAN+rVV10 is typically 25 to 35% too narrow, by our tests."], "structure": {"cell": {"a": 14.764, "b": 4.451, "c": 10.909, "beta": 119.49}, "sites": [["K", "2a", 0, 0, 0], ["K", "4i", 0.2023, 0, 0.8069], ["K", "4i", 0.3949, 0, 0.6044], ["Br", "2c", 0, 0, 0.5], ["Cl", "4i", 0.2016, 0, 0.2969], ["Cl", "4i", 0.4018, 0, 0.1001]], "relaxed_in": "r²SCAN+rVV10", "starting_structure": "a calculated one from the Alexandria database"}, "values": {"mean_charges_e": {"K": 0.85, "Br": -0.83, "Cl": -0.85}, "mean_basin_volumes_Å3": {"K": 21.4, "Br": 45.7, "Cl": 39.7}}, "ground_state": {"method": "r²SCAN+rVV10", "program": "our DFT code", "energy_above_hull_meV_per_atom": 3, "magnetic_order": "none"}, "run_times": {"this_property": ["Our DFT code, r²SCAN+rVV10 single point with Bader charges (10 atoms, 120 k-points): 47 s on 4 vCPUs (Intel Xeon)."]}}